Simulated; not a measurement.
{"reaction": "[La(vinyl)3]2 → 2 La(vinyl)3", "what": "Splitting the dimer of trivinyllanthanum, in the gas", "ligands": {"vinyl": "vinyl"}, "about": "Each species is calculated as one uncharged molecule in vacuum, in its lowest form found, whatever its form in a real solid, liquid or vapour. Molecules are chosen to fill series, and some have never been made.", "series": ["Splitting the dimer of M(vinyl)3, in the gas", "Splitting the dimer of LaZ3, in the gas"], "method": {"program": "The DFT code, in Gaussian basis sets, with all electrons and scalar relativity (X2C).", "structures": "Shapes, conformers and spins were searched with the learned potential OrbMol-v2. The lowest few of each spin were then relaxed in PBE0-D3(BJ), which also gave the harmonic vibrations. That used x2c-TZVPPall on C and H, and the energies' basis on other atoms.", "energies": "Single points on those structures, each with a search for lower electronic states, in x2c-TZVPPall (quadruple zeta from K on) with added diffuse functions, and with no counterpoise correction. Open shells are unrestricted, and so is a singlet where that lowers it. Each species has the spin that is lowest in ωB97M-V, which is the main method. ωB97M(2) is a double hybrid.", "CCSD(T)": "On restricted Hartree–Fock orbitals, in x2c-TZVPPall, plus MP2's change on going to x2c-QZVPPall with added diffuse functions. Hf to Hg instead have cc-pwCVTZ-PP and cc-pwCVQZ-PP, with core potentials. The valence is correlated, with any shells just under it, and the rest is frozen. It isn't extrapolated to a complete basis.", "thermal_terms": "An ideal gas at 1 bar, of rigid rotors with PBE0-D3(BJ)'s unscaled harmonic vibrations. The entropy of modes under about 100 cm⁻¹ is damped by Grimme's formula. Only one conformer counts, so entropies and free energies of floppy molecules are rough. All the methods share these terms, and the spin–orbit shift.", "charges_and_bond_orders": "Intrinsic charges and spin populations come from the DFT code's own form of intrinsic atomic orbitals, and bond orders are Wiberg–Mayer indices in similar orbitals.", "spin_orbit_coupling": "Its shift is that of self-consistent two-component PBE0, in a triple-zeta basis with spin–orbit core potentials on heavy atoms. A light degenerate radical has its first-order lowering instead, and a free F, Cl or Br atom has its hydride's shift plus that lowering (an atom's from the DFT code's built-in PBE atom)."}, "check_against_measurements": "This reaction counts as unchecked, as the check had too few cases like it. On 20 measured enthalpies of splitting dimers (halides of Li, Na, K, Al, Ga, In, Sn and Fe, and Al2Me6), ωB97M-V is off by a mean of 5 kJ/mol (3.1%), and passes the marks that were set beforehand.", "check_of_the_search": "Of 139 random reactions that were searched again, with 2.5 times the effort and other random starts, 0 of 263 species and 2 of 32 saddles came out over 4 kJ/mol lower. The largest fall in a barrier was 41 kJ/mol (13%). The reaction enthalpies moved by a mean of 0.1 kJ/mol (0.04%). That leaves out 1 whose repeat hadn't ended.", "products_less_reactants": {"enthalpy_at_298_K_kJ_per_mol": {"ωB97M-V": 192.7, "PBE0-D3(BJ)": 186.0, "r²SCAN-D4": 184.0, "ωB97M(2)": 202.9, "CCSD(T)": 205.0}, "agreement": "The 5 values agree on its sign. They span 21 kJ/mol, or 11% of ωB97M-V's.", "its_parts_kJ_per_mol": {"ωB97M-V electronic energy": 203.3, "spin–orbit shift": -0.2, "PBE0-D3(BJ) zero-point energy": -9.3, "heating to 298 K": -1.1}, "PBE0-D3(BJ)_entropy_at_298_K_J_per_mol_K": 209, "ωB97M-V_Gibbs_energy_at_1_bar_kJ_per_mol": {"298 K": 130, "500 K": 88, "700 K": 47}, "D3(BJ)_dispersion's_part_of_PBE0's_value_kJ_per_mol": 33.5}, "ceilings_on_the_rate": {"method": "A rough ceiling, as no path was searched: the equilibrium constant, times the rate at which the two products would rejoin if every collision of hard spheres 5 Å across did so, and at most kT/h. A barrier to rejoining, a change of spin or the need to line up makes the real rate lower, perhaps by powers of ten. It's the forward rate alone, in the high-pressure limit, so a small molecule at a reactor's pressure can be far slower, and a surface far faster. The rates aren't checked against measurements, and an error of 10 kJ/mol changes one 8-fold at 300 °C. The methods share their entropies, whose error can be tenfold too, and isn't in the spread.", "200 °C": {"log10_of_the_rate_per_s": {"ωB97M-V": -1.1, "PBE0-D3(BJ)": -0.3, "r²SCAN-D4": -0.1, "ωB97M(2)": -2.2, "CCSD(T)": -2.4}, "spread_across_methods_in_powers_of_ten": 2.3, "in_ωB97M-V": {"set_by": "the products' parting", "ΔH_kJ_per_mol": 190, "log10_of_the_prefactor_of_exp(−ΔH/RT)_per_s": 19.9}}, "300 °C": {"log10_of_the_rate_per_s": {"ωB97M-V": 2.6, "PBE0-D3(BJ)": 3.2, "r²SCAN-D4": 3.4, "ωB97M(2)": 1.7, "CCSD(T)": 1.5}, "spread_across_methods_in_powers_of_ten": 1.9, "in_ωB97M-V": {"set_by": "the products' parting", "ΔH_kJ_per_mol": 189, "log10_of_the_prefactor_of_exp(−ΔH/RT)_per_s": 19.8}}, "400 °C": {"log10_of_the_rate_per_s": {"ωB97M-V": 5.1, "PBE0-D3(BJ)": 5.6, "r²SCAN-D4": 5.8, "ωB97M(2)": 4.3, "CCSD(T)": 4.2}, "spread_across_methods_in_powers_of_ten": 1.6, "in_ωB97M-V": {"set_by": "the products' parting", "ΔH_kJ_per_mol": 188, "log10_of_the_prefactor_of_exp(−ΔH/RT)_per_s": 19.7}}}, "species": [{"species": "[La(vinyl)3]2", "name": "trivinyllanthanum dimer", "formula": "C12H18La2", "spin": "singlet", "starts_relaxed": {"by the learned potential": 108, "by DFT, until clearly higher": 4}, "in_PBE0-D3(BJ)": {"bonds_to_the_centre": [{"ligand": "vinyl", "count": 1, "binds": "bridging", "distances_Å": {"La–C": [2.654, 2.712]}, "sum_of_those_bonds'_orders": 0.83, "ligand's_intrinsic_charge_e": -0.32}, {"ligand": "vinyl", "count": 1, "binds": "bridging", "distances_Å": {"La–C": [2.679, 2.72]}, "sum_of_those_bonds'_orders": 0.81, "ligand's_intrinsic_charge_e": -0.35}, {"ligand": "vinyl", "count": 1, "binds": "bridging", "distances_Å": {"La–C": [2.65, 2.754]}, "sum_of_those_bonds'_orders": 0.83, "ligand's_intrinsic_charge_e": -0.34}, {"ligand": "vinyl", "count": 2, "distances_Å": {"La–C": 2.453}, "bond_order": 0.78, "relaxed_force_constant_N_per_m": 139, "ligand's_intrinsic_charge_e": -0.35}, {"ligand": "vinyl", "count": 1, "binds": "bridging", "distances_Å": {"La–C": [2.658, 2.691]}, "sum_of_those_bonds'_orders": 0.84, "ligand's_intrinsic_charge_e": -0.33}], "angles_degrees": {"C–La–C": [67, 71, 72, 77, 110, 113, 116, 117, 127, 134]}, "distance_between_the_centres_Å": 3.033, "bond_order_between_the_centres": 0.26, "centre's_charge_e": {"intrinsic": 1.02, "Bader": 1.9}, "dipole_moment_D": 0.37, "highest_filled_level_eV": -6.23, "orbital_gap_eV": 4.68, "zero_point_energy_kJ_per_mol": 634.9, "entropy_at_298_K_J_per_mol_K": 686, "strongest_harmonic_infrared_bands_[cm⁻¹,km/mol]": [[306, 96], [337, 97], [434, 252], [899, 88], [3124, 171]], "atoms_Å": "La 0.000 0.000 0.000; C 0.180 -3.249 -2.128; C -0.323 -2.393 -1.235; H 0.885 -2.938 -2.914; H -0.034 -4.316 -2.161; H -1.002 -2.870 -0.517; C -0.555 2.807 -1.039; C 0.123 1.987 -1.853; H -1.455 2.475 -0.507; H -0.303 3.853 -0.863; H 0.988 2.470 -2.325; C -2.994 0.493 -2.199; C -2.324 -0.189 -1.260; H -4.037 0.314 -2.463; H -2.533 1.317 -2.753; H -2.931 -0.967 -0.780; La -0.200 -0.413 -2.998; C -1.073 -0.905 2.507; C -0.042 -0.061 2.452; H -1.579 -1.272 1.593; H -1.533 -1.322 3.403; H 0.386 0.247 3.407; C -0.413 0.930 -5.512; C -0.251 -0.391 -5.446; H -0.463 1.562 -4.601; H -0.509 1.536 -6.412; H -0.211 -0.929 -6.394; C 2.767 -0.053 -2.652; C 2.086 -0.468 -1.579; H 2.354 0.672 -3.366; H 3.777 -0.370 -2.910; H 2.646 -1.189 -0.966"}}, {"species": "La(vinyl)3", "name": "trivinyllanthanum", "formula": "C6H9La", "spin": "singlet", "starts_relaxed": {"by the learned potential": 48, "by DFT, until clearly higher": 2}, "in_PBE0-D3(BJ)": {"bonds_to_the_centre": [{"ligand": "vinyl", "count": 2, "distances_Å": {"La–C": 2.447}, "bond_order": 0.77, "relaxed_force_constant_N_per_m": 140, "ligand's_intrinsic_charge_e": -0.37}, {"ligand": "vinyl", "count": 1, "distances_Å": {"La–C": 2.436}, "bond_order": 0.79, "relaxed_force_constant_N_per_m": 144, "ligand's_intrinsic_charge_e": -0.34}], "angles_degrees": {"C–La–C": [114, 115]}, "centre's_charge_e": {"intrinsic": 1.07, "Bader": 1.92}, "dipole_moment_D": 2.37, "highest_filled_level_eV": -6.38, "orbital_gap_eV": 5.0, "zero_point_energy_kJ_per_mol": 312.8, "entropy_at_298_K_J_per_mol_K": 447, "strongest_harmonic_infrared_bands_[cm⁻¹,km/mol]": [[442, 118], [456, 108], [920, 80], [2843, 202], [3140, 76]], "atoms_Å": "La 0.000 0.000 0.000; C -1.901 -1.948 -0.833; C -2.122 -1.195 0.241; H -0.992 -1.819 -1.465; H -2.529 -2.740 -1.239; H -3.043 -1.384 0.790; C 0.866 0.999 2.454; C 1.443 -0.098 1.960; H 0.096 1.572 1.893; H 1.068 1.480 3.410; H 2.204 -0.565 2.585; C 0.146 1.782 -2.225; C -0.214 2.215 -1.019; H 0.329 0.703 -2.431; H 0.298 2.370 -3.130; H -0.386 3.285 -0.917"}}], "notes_on_the_results": {"remarks": ["The dimer is bridged by 4 vinyl."]}, "run_times": ["search over shapes, conformers and spins, with the learned potential OrbMol-v2, 2 runs (16 to 32 atoms): 153 to 1,262 s each on 4 vCPUs (AMD EPYC).", "PBE0-D3(BJ) relaxations and vibrations, in the DFT code (32 atoms): 3,657 s on 16 vCPUs (Intel Xeon).", "single points in four functionals, with PBE0's charges and bond orders, in the DFT code (32 atoms): 1,262 s on 16 vCPUs (Intel Xeon).", "PBE0-D3(BJ) relaxations and vibrations, in the DFT code (16 atoms): 449 s on 8 vCPUs (AMD EPYC).", "single points in four functionals, with PBE0's charges and bond orders, in the DFT code (16 atoms): 193 s on 8 vCPUs (AMD EPYC).", "PBE0 single points without and with spin–orbit coupling, in the DFT code (32 atoms): 37 s on 16 vCPUs (AMD EPYC).", "CCSD(T) in a triple-zeta basis, and MP2 in a quadruple-zeta one, in the DFT code (32 atoms): 114 s on one H200.", "PBE0 single points without and with spin–orbit coupling, in the DFT code (16 atoms): 13 s on 8 vCPUs (AMD EPYC).", "CCSD(T) in a triple-zeta basis, and MP2 in a quadruple-zeta one, in the DFT code (16 atoms): 351 s on 16 vCPUs (AMD EPYC)."]}